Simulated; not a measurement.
{"formula": "AgCuHgSiS4", "space_group": "I-4", "property": "point defect", "of": {"defect": "La on Hg's site"}, "method": {"name": "r²SCAN supercell at one k-point, searched from several starting structures in PBEsol, corrected for its size, and set against HSE06's band edges", "program": "VASP 6.6.1, with our DFT code for the band edges and the permittivity, and pydefect 0.10.1 for the correction", "known_error": "Twenty donors' levels were 0.15 eV from measured ones on average, but the seven deeper than 0.1 eV were 0.4 off and the worst 1.4; formation energies were 0.5 eV off for Schottky and Frenkel pairs, nearly all in halides, and a like calculation of neutral oxygen vacancies was 0.8 eV off."}, "notes": ["Charges from +1 to −1 were calculated, in a supercell of 48 atoms whose images lie 10.3 Å apart. There, at one mean-value k-point, away from Γ, VASP relaxed ten defect structures with PBEsol, and then, with r²SCAN, the best at each charge that the defect held. A relaxation stops, often at its first step in the second functional, once it is predicted to gain under 4 meV more in the first or 8 meV in the second, and that gain is counted. One that runs out of steps may have up to 50 meV left. The size correction (after Kumagai and Oba) uses a static permittivity of 10.4 to 15.5 by axis.", "Only the nearest neighbours are listed, so longer bonds may be left out.", "The remaining notes are on the crystal's structure and ground state.", "r²SCAN puts Cu's and Ag's filled d levels too high, so such a compound's gap is typically 0.6 to 1.1 eV too narrow, and can close."], "caution": "Some of these results are doubtful; see the notes after them.", "values": {"host_band_gap_eV": 1.46, "stable_charges": [1, 0], "transition_levels": [{"charges": "+1/0", "above_valence_band_eV": 1.45, "below_conduction_band_eV": 0.01, "kind": "shallow donor"}], "formation_energy_with_fermi_level_at_valence_band_top_eV": {"+1": 0.34, "0": 1.78, "-1": 3.79}, "formation_energy_with_fermi_level_in_mid_gap_eV": 1.07, "growth_for_these_energies": {"favours_the_defect": "most", "chemical_potentials_from_elements_at_0_K_eV": {"La": -5.9, "Hg": 0.0}, "in_equilibrium_with": ["the phases into which the crystal would decompose, in its place", "elemental Hg", "solid Cu₂HgSiS₄ from the Materials Project", "solid SiS₂ from the Materials Project", "solid Cu₃SiS₄ from Alexandria", "solid La₃CuSiS₇ from the Materials Project"]}}, "structure": {"cell": {"a": 5.574, "c": 10.657}, "sites": [["Ag", "2a", 0, 0, 0], ["Cu", "2b", 0, 0, 0.5], ["Hg", "2c", 0, 0.5, 0.25], ["Si", "2d", 0, 0.5, 0.75], ["S", "8g", 0.197, 0.2662, 0.6277]], "relaxed_in": "r²SCAN", "starting_structure": "a calculated one from the Open Quantum Materials Database"}, "ground_state": {"method": "r²SCAN", "program": "our DFT code", "energy_above_hull_meV_per_atom": 7, "magnetic_order": "none"}, "notes_on_the_results": {"notes": ["Aligned by the mean electrostatic potential, HSE06's valence-band top lies 0.65 eV below r²SCAN's, and its conduction-band bottom 0.20 eV above r²SCAN's, whose gap is 0.62 eV with the supercell's settings. These values leave out spin–orbit coupling, which narrows the ground state's gap by 0.03 eV. Unless it is said below, a deep level stays put while those edges move, so its depth changes by that edge's shift.", "The level (+1/0) is shallow: no deeper state of its electron was found by a search that began in PBEsol, and a hydrogen-like model with a calculated band mass of 0.19 free-electron masses binds it by roughly 0.014 eV. No negative state was found to be stable in the gap (though the crossing (+1/−1) lies only 0.26 eV inside the conduction band).", "At a charge of +1, it has 4 S at 2.79 Å, where Hg had 4 S at 2.60 Å.", "At a charge of −1 it or the atoms near it can rearrange, but the best such structure that was found misses being stable by 0.54 eV where it comes nearest: it has 5 S at 2.78 to 3.05 Å, where Hg had 4 S at 2.60 Å, and lies 0.4 Å off the site, and one S atom has moved 1.0 Å towards the defect's site.", "These energies put the crystal 7 meV per atom above its competing phases of other formulas, which is within the functional's error, so it is taken as level with them, which narrows the chemical potentials' range or fixes them.", "Where La has a partly filled d or f shell, its levels are less sure, since r²SCAN misplaces such a shell. At a charge of −1 the extra electrons spread widely from each of the search's usual starting structures that settled in PBEsol, whose conduction band lies too low. So three distorted starting structures were relaxed again at a k-point where that band lies 0.53 eV higher. None gave a settled structure with those electrons localised in the gap. A DX centre isn't ruled out."]}, "run_times": {"this_property": ["Our DFT code, r²SCAN single point (8 atoms, 4×4×4 k-mesh): 6 s on 4 vCPUs (AMD EPYC).", "Our DFT code, HSE06 single point with band energies (8 atoms, 5×5×5 k-mesh, bands at 2 k-points): 60 s on 16 vCPUs (AMD EPYC).", "Our DFT code, r²SCAN single point with band energies (8 atoms, 128 k-points, bands at 4 k-points): 11 s on 4 vCPUs (AMD EPYC).", "Our DFT code, r²SCAN DFPT Γ-point phonons, permittivity and Born charges with their ground state (8 atoms, 245 k-points, 980-point k-mesh for the density and further k-points of its own for the field's response): 62 s on 16 vCPUs (AMD EPYC).", "pydefect, finite-size charge corrections, 9 runs: 2 s each on 4 vCPUs, summing to 18 s.", "Its runs, timed or not, include those on the perfect crystal, and any on an element, but not those behind its hull of competing phases."]}}